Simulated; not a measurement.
{"formula": "Zr3Ni4Bi4", "space_group": "I-42m", "property": "infrared spectrum", "method": {"name": "r²SCAN, from the harmonic vibrations at Γ and the Born charges", "program": "dft", "known_error": "In our tests of r²SCAN on 200 measured infrared and Raman lines of 41 crystals, half of the frequencies were within 1.6% and nine in ten within 7%, soft ones worst, but no intensity was compared with a measurement."}, "notes": ["By symmetry, the optical modes are 3A1 + 2B1, seen in Raman spectra alone; 5B2 + 9E, seen in both Raman and infrared spectra; and 2A2, seen in neither.", "Only a few kinds of bond are examined in naming a mode's motion, so it may also stretch others.", "The lines are at their harmonic, transverse frequencies. Stability away from Γ wasn't calculated. Intensities are areas, averaged over directions and for a mole of the formula as it's written. A relative one has the largest as 100, and is null where symmetry forbids the line. Brackets give the direction of the field that is absorbed. Only the main shares of the kinetic energy are given.", "The values leave out spin–orbit coupling."], "caution": "The crystal's structure or ground state is in some doubt; see the notes after the results.", "structure": {"cell": {"a": 6.205, "c": 12.228}, "sites": [["Zr", "2a", 0, 0, 0], ["Zr", "4d", 0, 0.5, 0.25], ["Ni", "8i", 0.2345, 0.2345, 0.1301], ["Bi", "4c", 0, 0.5, 0], ["Bi", "4e", 0, 0, 0.2682]], "relaxed_in": "r²SCAN", "starting_structure": "a calculated one from the Open Quantum Materials Database"}, "values": {"infrared_active_lines": 14, "strongest_line_cm-1": 222, "its_intensity_km_per_mol": 1123, "total_intensity_km_per_mol": 2615, "highest_polar_longitudinal_frequency_cm-1": 239, "lines": [{"frequency_cm-1": 73, "symmetry": "E (⊥ c)", "relative_intensity": 0, "raman_active": true, "kinetic_energy": "Bi 91%"}, {"frequency_cm-1": 83, "symmetry": "A1", "relative_intensity": null, "raman_active": true, "kinetic_energy": "Bi 95%"}, {"frequency_cm-1": 85, "symmetry": "B2 (∥ c)", "relative_intensity": 0, "raman_active": true, "kinetic_energy": "Bi 80%, Zr 20%"}, {"frequency_cm-1": 86, "symmetry": "E (⊥ c)", "relative_intensity": 0, "raman_active": true, "kinetic_energy": "Bi 81%, Zr 18%"}, {"frequency_cm-1": 95, "symmetry": "E (⊥ c)", "relative_intensity": 0, "raman_active": true, "kinetic_energy": "Bi 79%, Zr 18%"}, {"frequency_cm-1": 117, "symmetry": "A2", "relative_intensity": null, "raman_active": false, "kinetic_energy": "Bi 91%"}, {"frequency_cm-1": 156, "symmetry": "B2 (∥ c)", "relative_intensity": 2, "raman_active": true, "kinetic_energy": "Zr 62%, Bi 24%"}, {"frequency_cm-1": 158, "symmetry": "E (⊥ c)", "relative_intensity": 2, "raman_active": true, "kinetic_energy": "Ni 52%, Zr 42%"}, {"frequency_cm-1": 160, "symmetry": "E (⊥ c)", "relative_intensity": 4, "raman_active": true, "kinetic_energy": "Ni 51%, Zr 35%"}, {"frequency_cm-1": 170, "symmetry": "B1", "relative_intensity": null, "raman_active": true, "kinetic_energy": "Ni 68%, Zr 32%", "motion": "stretches Ni–Bi"}, {"frequency_cm-1": 185, "symmetry": "E (⊥ c)", "relative_intensity": 4, "raman_active": true, "kinetic_energy": "Ni 40%, Zr 31%, Bi 29%", "motion": "stretches Ni–Bi"}, {"frequency_cm-1": 191, "symmetry": "B2 (∥ c)", "relative_intensity": 2, "raman_active": true, "kinetic_energy": "Zr 38%, Ni 36%, Bi 26%", "motion": "stretches Ni–Bi"}, {"frequency_cm-1": 192, "symmetry": "B1", "relative_intensity": null, "raman_active": true, "kinetic_energy": "Zr 68%, Ni 32%"}, {"frequency_cm-1": 201, "symmetry": "A2", "relative_intensity": null, "raman_active": false, "kinetic_energy": "Ni 91%", "motion": "stretches Ni–Bi"}, {"frequency_cm-1": 206, "symmetry": "A1", "relative_intensity": null, "raman_active": true, "kinetic_energy": "Ni 98%", "motion": "stretches Ni–Bi"}, {"frequency_cm-1": 207, "symmetry": "E (⊥ c)", "relative_intensity": 39, "raman_active": true, "kinetic_energy": "Zr 48%, Ni 40%"}, {"frequency_cm-1": 208, "symmetry": "B2 (∥ c)", "relative_intensity": 17, "raman_active": true, "kinetic_energy": "Ni 82%, Zr 15%", "motion": "stretches Ni–Bi"}, {"frequency_cm-1": 213, "symmetry": "E (⊥ c)", "relative_intensity": 6, "raman_active": true, "kinetic_energy": "Zr 45%, Ni 34%, Bi 20%"}, {"frequency_cm-1": 216, "symmetry": "A1", "relative_intensity": null, "raman_active": true, "kinetic_energy": "Ni 97%", "motion": "stretches Ni–Bi"}, {"frequency_cm-1": 219, "symmetry": "B2 (∥ c)", "relative_intensity": 56, "raman_active": true, "kinetic_energy": "Ni 51%, Zr 44%"}, {"frequency_cm-1": 222, "symmetry": "E (⊥ c)", "relative_intensity": 100, "raman_active": true, "kinetic_energy": "Ni 58%, Zr 36%", "motion": "stretches Ni–Bi"}]}, "ground_state": {"method": "r²SCAN", "program": "dft", "energy_above_hull_meV_per_atom": 0, "magnetic_order": "none"}, "notes_on_the_results": {"notes": ["The Born charges, as means over directions and each element's atoms, are 2.54 for Zr, −3.05 for Ni and 1.14 for Bi. A line's dipole needn't follow from the mean Born charges, since their principal values run from 2.08 to 2.98 for Zr and from 0.66 to 1.60 for Bi.", "The remaining notes are on the crystal's structure and ground state.", "Spin–orbit coupling narrows the gap in r²SCAN little, if at all. In our tests on such compounds of Pb, Bi or Po, that gap was typically 20 to 30% narrower than HSE06's, which may itself be too wide."]}, "run_times": {"this_property": ["r²SCAN DFPT Γ-point phonons, permittivity and Born charges with their ground state (11 atoms, 5×5×5 k-mesh, further k-points of its own for the field's response): 2.0 min on 16 vCPUs (Intel Xeon)."]}}